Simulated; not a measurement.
{"formula": "TlHgScCl6", "space_group": "P-31c", "property": "orbital make-up of the electronic states", "method": {"name": "r²SCAN+rVV10, with Löwdin's projections of the states", "program": "our DFT code", "known_error": "In our tests on 61 crystals, our DFT code and VASP agreed within 0.05 eV on a centre and 1 point on a share nine times in ten, but another choice of orbitals often changes a share by 10 to 60% of itself, and typically moves a centre by 0.1 eV, or by 0.3 for an early metal's d and 0.7 for a metal's p."}, "notes": ["Our DFT code projects the states on free atoms' orbitals, made orthogonal by Löwdin's method, and our own script averages over energy, so counts and shares are approximate.", "A shell's centre is the mean energy of the middle 80% of its filled states, over all its element's atoms, and its marks are the means around their 10% and 90% points. Its count includes its share of the bonds, so a formally empty shell has one too.", "Energies are from the valence-band top, and states are counted down to −17 eV. A shell may have gaps between its marks, so its centre is a mean and needn't be a level. Weight in a distant band can pull a mark far out, and the centre too.", "The shares of the highest filled and the lowest empty state are means over any states that are degenerate with them. Those within 0.3 eV can differ, since a flatter band nearby can outweigh that state.", "The d shell of Sc is wide enough to take in part of the neighbours' states, so its weight in the filled states can be too high.", "These states are calculated without spin–orbit coupling, which would split Hg 5d and Tl 6p.", "The remaining notes are on the crystal's structure and ground state.", "The gap of a halide in r²SCAN+rVV10 is typically 25 to 35% too narrow, by our tests."], "caution": "Some of these results are doubtful; see the notes after them.", "structure": {"cell": {"a": 6.762, "c": 13.251}, "sites": [["Tl", "2b", 0, 0, 0], ["Hg", "2c", "1/3", "2/3", 0.25], ["Sc", "2d", "2/3", "1/3", 0.25], ["Cl", "12i", 0.0197, 0.3868, 0.6386]], "relaxed_in": "r²SCAN+rVV10", "starting_structure": "a calculated one from the Alexandria database"}, "values": {"filled_shells": {"Tl 6s": {"electrons_per_atom": 2.0, "centre_eV": -2.77, "lower_mark_eV": -4.6, "upper_mark_eV": -0.3}, "Tl 6p": {"electrons_per_atom": 0.7, "centre_eV": null, "lower_mark_eV": null, "upper_mark_eV": -1.4}, "Hg 5d": {"electrons_per_atom": 10.0, "centre_eV": -5.52, "lower_mark_eV": -5.8, "upper_mark_eV": -3.6}, "Sc 3d": {"electrons_per_atom": 1.5, "centre_eV": null, "lower_mark_eV": null, "upper_mark_eV": -1.5}, "Cl 3p": {"electrons_per_atom": 5.5, "centre_eV": -2.11, "lower_mark_eV": -3.9, "upper_mark_eV": -0.9}}, "shares_within_0.3_eV_of_the_valence_band_top_percent": {"Cl 3p": 67, "Tl 6s": 25, "Hg 5d": 5, "Sc 3d": 1, "the rest": 1}, "shares_within_0.3_eV_of_the_conduction_band_bottom_percent": {"Sc 3d": 33, "Cl 3p": 18, "Tl 6p": 2, "the rest": 47}, "shares_of_the_highest_filled_state_percent": {"Cl 3p": 69, "Tl 6s": 24, "Hg 5d": 6, "Sc 3d": 1, "the rest": 1}, "shares_of_the_lowest_empty_state_percent": {"Sc 3d": 31, "Cl 3p": 14, "Tl 6p": 5, "the rest": 51}}, "ground_state": {"method": "r²SCAN+rVV10", "program": "our DFT code", "energy_above_hull_meV_per_atom": 42, "magnetic_order": "none"}, "notes_on_the_results": {"notes": ["Part of Tl 6p lies far down, among the s bands, which pull its lower mark down to −14.5 eV, and can pull its centre too, which comes out at −5.41 eV, so neither is given as a value.", "Part of Sc 3d lies far down, among the s bands, which pull its lower mark down to −11.7 eV, and can pull its centre too, which comes out at −3.23 eV, so neither is given as a value.", "The rest of the states lies in shells that aren't named, such as most elements' outer s, or in no orbital, as between the atoms. At the conduction-band bottom it is so large that the named shells are a poor description. Most metals' empty p shells aren't projected on, so their neighbours' counts and shares take in part of that weight."]}, "run_times": {"this_property": ["Our DFT code, r²SCAN+rVV10 single point with density of states (18 atoms, 75 k-points, 500-point k-mesh for the density of states): 45 s on 16 vCPUs (Intel Xeon)."]}}